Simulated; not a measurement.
{"formula": "CaPtSn2", "space_group": "Cmcm", "property": "relaxed structure and formation energy", "method": {"name": "r²SCAN", "program": "our DFT code", "known_error": "On alloys and other crystals with few anions or none in our tests, it missed measured formation enthalpies by 0.05 eV per atom and volumes by 1.5% on average. Its competing phases and elements may have used any of our builds. Put on one zero, their energies agreed within 0.13 meV per atom in nine of ten, but about one magnetic run in fifty ended in another state."}, "notes": ["A learned potential took the relaxation's first steps, and DFT finished it. No distortion of lower symmetry was looked for, except any that an order of spins or orbitals brings, so the crystal may be unstable against one.", "The values with spin–orbit coupling rest on a further run, with no atom moved. All the others leave it out. In our tests on six compounds, our DFT code and VASP differed by 0.01 eV per atom on average in the coupling's effect on the formation energy.", "The hull is built from a list of measured and predicted phases of these elements, in the same method. Most of those were relaxed by a learned potential and then loosely by DFT, which in a few left the potential's cell as it was.", "In our tests the cohesive energies of 22 transition metals missed by 0.4 eV per atom on average, and a compound carries its elements' errors in proportion.", "The states at the Fermi level are averaged over about 0.1 eV.", "The formation energy is relative to fcc Ca, fcc Pt and grey Sn.", "r²SCAN puts grey tin, the reference for Sn, about 0.1 eV per atom too far below white tin, the metal (against the real difference in Mehl et al., arXiv:2010.07168). So a metal's formation energy can be about 0.1 eV too high for each Sn atom, as our fit to measured intermetallics also finds, with a wide scatter. That changes its energy above the hull only where elemental Sn is a competing phase."], "caution": "Some of these results are doubtful; see the notes after them.", "structure": {"cell": {"a": 4.386, "b": 11.175, "c": 7.549}, "sites": [["Ca", "4c", 0, 0.0697, 0.25], ["Pt", "4c", 0, 0.7959, 0.25], ["Sn", "8f", 0, 0.3574, 0.0441]], "relaxed_in": "r²SCAN", "before_relaxation": {"source": "a calculated one from the Open Quantum Materials Database", "space_group": "Cmcm", "cell": {"a": 4.396, "b": 11.088, "c": 7.703}, "sites": [["Ca", "4c", 0, 0.0691, 0.25], ["Pt", "4c", 0, 0.7921, 0.25], ["Sn", "8f", 0, 0.3585, 0.0449]]}}, "values": {"formation_energy_eV_per_atom": -0.767, "energy_above_hull_meV_per_atom": 7, "cohesive_energy_eV_per_atom": 4.34, "band_gap_eV": 0.0, "states_at_fermi_level_per_eV_per_atom": 0.29, "unenhanced_sommerfeld_coefficient_mJ_per_K2_per_mol_of_atoms": 0.68, "density_g_per_cm3": 8.48, "volume_Å3_per_atom": 23.13, "magnetic_order": "none", "formation_energy_with_spin_orbit_eV_per_atom": -0.752, "band_gap_with_spin_orbit_eV": 0.0, "states_at_fermi_level_with_spin_orbit_per_eV_per_atom": 0.29, "dimensions_of_bonding": 3, "is_polar": false, "nearest_neighbours_Å": {"Pt–Sn": 2.77, "Ca–Pt": 3.06}, "neighbours": {"Ca": "3 Pt (1 at 3.06 and 2 at 3.35 Å) and 10 Sn (4 at 3.23, 2 at 3.57 and 4 at 3.59 Å)", "Pt": "6 Sn (4 at 2.77 and 2 at 2.80 Å) and 3 Ca (1 at 3.06 and 2 at 3.35 Å)", "Sn": "3 Pt (2 at 2.77 and 1 at 2.80 Å), 4 Sn (1 at 3.11, 1 at 3.26 and 2 at 3.32 Å) and 5 Ca (2 at 3.23, 1 at 3.57 and 2 at 3.59 Å)"}, "lowest_mixture_of_other_formulas": [{"formula": "Ca2Pt3Sn5", "space_group": "Pnma", "share_of_atoms": 0.625, "formation_energy_eV_per_atom": -0.773, "structure_is_from": "the Materials Project"}, {"formula": "CaSn2", "space_group": "R-3m", "share_of_atoms": 0.188, "formation_energy_eV_per_atom": -0.548, "structure_is_by_analogy": true}, {"formula": "CaPtSn", "space_group": "Pnma", "share_of_atoms": 0.188, "formation_energy_eV_per_atom": -1.0, "structure_is_from": "the Materials Project"}], "energy_above_that_mixture_meV_per_atom": 7}, "notes_on_the_results": {"notes": ["Learned potentials relaxed some other structures of this formula and put them higher, and DFT didn't calculate them, so one may still be lower. The nearest is in space group Immm, and is estimated to lie about 10 meV per atom higher.", "The relaxed crystal is itself among the listed phases, one built by analogy with a form of CaPdSn₂.", "No moments survive from a start with parallel spins."]}, "run_times": {"relaxation_and_ground_state": ["The learned potential PET-MAD, first guess at the structure, which DFT may not use (8 atoms): 17 s on 4 vCPUs (AMD EPYC).", "Our DFT code, r²SCAN single point, 4 runs (8 atoms): from 10 s (192 k-points, light settings) to 24 s (540 k-points) on 4 vCPUs (AMD EPYC), summing to 60 s.", "Our DFT code, r²SCAN relaxation, 2 runs (8 atoms, 6 steps): 12 s (240 k-points) and 17 s (540 k-points) on 16 vCPUs (AMD EPYC).", "Our DFT code, r²SCAN single point with band energies (8 atoms, 240 k-points, bands at 217 k-points): 14 s on 16 vCPUs (AMD EPYC).", "Our DFT code, r²SCAN single point with density of states (8 atoms, 108 k-points, 864-point k-mesh for the density of states): 22 s on 4 vCPUs (AMD EPYC).", "Our DFT code, r²SCAN+SOC single point with density of states (8 atoms, 108 k-points, 864-point k-mesh for the density of states): 24 s on 16 vCPUs (AMD EPYC).", "Together these used 24 vCPU-minutes."]}}